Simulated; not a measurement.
{"formula": "ScPuS3", "space_group": "Pnma", "property": "refractive index and optical absorption", "method": {"name": "r²SCAN by independent particles, moved to HSE06's gap, without excitons, local fields, phonons or spin–orbit coupling", "program": "dft", "known_error": "We have no test on magnets, and in our tests on 54 other crystals with direct gaps over 1.2 eV, it missed the refractive index measured below the gap by 3% on average."}, "notes": ["Spin–orbit coupling, which is left out, splits a partly filled f shell, and may change the gap and this spectrum markedly.", "The onsets share the error of HSE06's gap. We have no test on such magnets, and in our tests on four magnetic dioxides of actinides HSE06 missed the measured gap by 0.3 eV on average.", "The remaining notes are on the crystal's structure and ground state.", "A partly filled 5f shell has several states in r²SCAN, and a calculation can end in one that is up to 0.1 eV per atom above the lowest, with another gap and another ranking of the magnetic orders.", "r²SCAN puts the filled 5f levels of plutonium too high and the empty ones too low, so the real gap may be much wider than r²SCAN's.", "With spin–orbit coupling a gap in r²SCAN is usually too narrow, so it needn't be nearer the real one than the gap without.", "r²SCAN can choose the wrong magnetic order, or give one to a crystal that really has none."], "caution": "Some of these results are doubtful; see the notes after them.", "values": {"refractive_index_at_long_wavelengths": 2.6, "electronic_permittivity": 6.74, "refractive_index_at_589_nm": 2.86, "refractive_index_at_589_nm_by_polarisation": {"along a": 2.87, "along b": 2.85, "along c": 2.86}, "birefringence_at_long_wavelengths": 0.038, "birefringence_at_589_nm": 0.012, "abbe_number": null, "onset_of_direct_absorption_at_1_per_μm_eV": 2.38, "onset_above_band_gap_eV": 0.08, "onset_of_direct_absorption_at_10_per_μm_eV": 2.45, "direct_absorption_at_589_nm_per_μm": 0, "efficiency_of_an_ideal_solar_cell_0.5_μm_thick_by_direct_absorption_percent": 14.4}, "structure": {"cell": {"a": 7.137, "b": 9.53, "c": 6.456}, "sites": [["Sc", "4a", 0, 0, 0], ["Pu", "4c", 0.099, 0.25, 0.4618], ["S", "4c", 0.4577, 0.25, 0.6337], ["S", "8d", 0.1875, 0.5656, 0.6784]], "relaxed_in": "r²SCAN", "starting_structure": "a guess, made by putting other elements into another crystal's structure, and relaxing or resizing it with learned potentials"}, "ground_state": {"method": "r²SCAN", "program": "dft", "energy_above_hull_meV_per_atom": 11, "magnetic_order": "ferromagnetic", "kind_of_order_is_decided_in_this_method": false}, "notes_on_the_results": {"notes": ["Every transition is moved up by 1.88 eV, which makes the least direct gap 2.36 eV, as in HSE06. The band gap in HSE06 is 2.30 eV, and without phonons nothing is absorbed between the two.", "The transition across r²SCAN's least direct gap, at Γ, is weak: its Kane energy 2|p|²/m is 0.08 eV, as a mean over polarisations (0.24 along a, 0.00 along b and 0.00 along c). That is summed over the 2 transitions within about 0.03 eV of the lowest. The first transition at that point whose mean Kane energy is 1 eV or more lies 1.79 eV higher. But absorption is strong just above that gap, so the transition across the least direct gap doesn't describe the edge.", "The polarisations' onsets lie close together: their spread, from where one reaches 1 per μm to where all do, is 0.05 eV.", "Up to 9 eV, the mean ε₂, smoothed by 0.1 eV, has peaks of 3.2 at 2.6 eV, 2.6 at 3.4 eV and 8.5 at 5.9 eV.", "The mean index rises by 0.2054 from 656 to 486 nm, for an Abbe number of 9.1, which doesn't count, since the crystal absorbs at or near those wavelengths.", "Sunlight (AM1.5G) offers 9.0 mA/cm² above the band gap of 2.30 eV, of which a film 500 nm thick on a mirror, with no reflection at its front, absorbs 7.8 by direct transitions. With only the radiative loss of a perfect absorber with that gap, a film's efficiency would be 14.4%. That is as uncertain as the absorption near the edge.", "The shift exceeds the gap that it corrects, so the strength of the absorption near the edge is uncertain. Where that absorption is strong, the index is uncertain too, even at long wavelengths. In a magnet one shift for all transitions is crude, and those within an ion's own shell, which colour many such crystals, are missing. With Pu, spin–orbit coupling could lower the edge by anything from almost nothing to about 1.2 eV, and no value from this spectrum is corrected for that. If p, d or f levels of Pu form a band edge, spin–orbit coupling mixes them, which can brighten a weak or forbidden transition, though not one that parity forbids. r²SCAN misplaces the f levels of Pu, so the transitions from or to them are unreliable.", "The remaining notes are on the crystal's structure and ground state.", "The ground state's moments on plutonium are the spins alone, without the orbital moments that spin–orbit coupling brings. The real moments on plutonium, and their order, may be quite different, or they may vanish.", "The magnetic order is undecided, since the lowest states are too close to rank with confidence.", "The gap depends on the order: in r²SCAN and on the same k-points, another state, with opposed spins and no net moment, has a gap that is 0.15 eV wider."]}, "run_times": {"this_property": ["HSE06 single point with band energies (20 atoms, 24 k-points, bands at 5 k-points, spin-polarised): 25 min on 16 vCPUs (Intel Xeon).", "HSE06 single point with band energies (20 atoms, 24 k-points, bands at 5 k-points, spin-polarised): 20 min on 32 vCPUs (Intel Xeon).", "PBEsol+U single point, 2 runs (20 atoms, 8 k-points, spin-polarised): 34 to 87 s each on 4 vCPUs (Intel Xeon).", "PBEsol+U search for the lowest filling of the orbitals (20 atoms, 8 k-points, spin-polarised, light settings): 13 min on 4 vCPUs (Intel Xeon).", "r²SCAN single point with independent-particle optics, 2 runs (20 atoms, 96 k-points, spin-polarised): 2.5 min (1 k-point for the optics, 93 empty bands) and 27 min (151 empty bands, k·p interpolation between the k-points) on 16 vCPUs (Intel Xeon).", "Together these used 26 vCPU-hours."]}}